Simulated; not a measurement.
{"formula": "Sc6O", "space_group": "P-31m", "property": "magnetic ground state among collinear orders", "method": {"name": "r²SCAN", "program": "dft", "known_error": "On metals with no moment on V to Ni or in an f shell in our tests, it told rightly whether a magnet has a net moment or is an antiferromagnet in 4 of 7, gave moments to 7 of 18 that have no magnetic order, and made weak magnets' moments several times too large. Its competing phases and elements may have used one too. Put on one zero, their energies agreed within 0.13 meV per atom in nine of ten, but about one magnetic run in fifty ended in another state."}, "notes": ["The moments are spins alone, and a site's is that within a sphere whose radius is about 0.4 of its atom's shortest bond.", "r²SCAN can give a metal moments that are too large, or that the real one lacks, and can choose the wrong order."], "caution": "Some of these results are doubtful; see the notes after them.", "structure": {"cell": {"a": 5.653, "c": 5.287}, "sites": [["Sc", "6k", 0.3229, 0, 0.2492], ["O", "1a", 0, 0, 0]], "relaxed_in": "r²SCAN", "starting_structure": "a calculated one, made by putting other elements into a structure from the Materials Project or the Crystallography Open Database and relaxing it with the learned potential PET-OMat"}, "values": {"magnetic_order": "antiferromagnetic", "kind_of_order_is_decided_in_this_method": true, "net_moment_μB_per_formula_unit": 0.0, "site_moments_μB": {"Sc": [0.19, -0.19]}, "list_of_orders": [{"order": "the ground state's order (spins opposed in none of the Sc–Sc pairs at 3.17 Å, all at 3.20 Å, none at 3.24 Å, all at 4.50 Å, none at 4.53 Å, all at 5.62 Å and 1/4 at 5.65 Å)", "energy_meV_per_magnetic_atom": -4.5}, {"order": "parallel spins", "energy_meV_per_magnetic_atom": 0}, {"order": "spins opposed in none of the Sc–Sc pairs at 3.20 Å, none at 3.24 Å and 4/5 at 5.65 Å (0.2 μB on only 1/3 of the Sc)", "energy_meV_per_magnetic_atom": 11.1}, {"order": "spins opposed in none of the Sc–Sc pairs at 3.17 Å, none at 3.20 Å, all at 3.24 Å, none at 4.50 Å, all at 4.53 Å, none at 5.62 Å and 3/8 at 5.65 Å", "energy_meV_per_magnetic_atom": 12.4}]}, "ground_state": {"method": "r²SCAN", "program": "dft", "energy_above_hull_meV_per_atom": 17}, "notes_on_the_results": {"notes": ["By their coarse meshes of k-points, the list's energies can be several meV off.", "Spins are parallel out to 3.16 Å, and opposed in half of the Sc–Sc pairs at 3.21 Å and in 1/6 at 3.32 Å. The spins form (001) layers 2.7 Å apart, two up and two down. The pairs that O bridges at over 140° are Sc–O–Sc at 4.50 Å (180°), all opposed.", "This is the lowest state found from 12 collinear starts. The list's distances and energies, per Sc, are from rougher runs with fewer k-points, on the structure relaxed from parallel spins. With the two compared states relaxed and with the full k-points, this state lies 4.5 meV per Sc below parallel spins. The list leaves out the state without moments, which lies at +26."]}}